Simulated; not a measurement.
{"material": "amorphous SiO₂/largely crystalline HfO₂ with an oxide layer of 50% Ba and 50% La", "family": "dipole layers between amorphous silica and largely crystalline hafnia", "design": {"dopant": "Ba", "codopant": "La", "share": 50}, "added_cations_1e14_per_cm2": {"Ba": 3.63, "La": 3.63}, "method": "Learned potentials made this structure. NEP89 quenched the two films, and PET-MAD relaxed them, and then, with every mass set to 25 u, melted the middle of the stack at 5000 K, held it at 3200 K for 4.5 ps, cooled it to 1400 K in 9 ps and then to 100 K, and relaxed it. r²SCAN at 500 eV (PAW, Γ point, dipole correction) then relaxed it for up to 12 steps, towards 0.12 eV/Å. Atoms tagged 0 stayed where the potentials put them, and those tagged 2 moved as one body. The undoped stacks' and crystalline oxides' values were calculated beforehand in the DFT code, with the same PAW files. A threshold shift is the vacuum step of a blank, which is the same stack with a layer of HfO₂, less this stack's.", "check_against_measurements": "This method missed its check: for six elements, differences between mean shifts were 0.32 V off, where 0.25 was allowed and predicting no change gives 0.44. That supports a large change's direction, and not its size. The other quantities are unchecked. No measured shift was compared for Ba.", "limits": "There is no silicon channel, gate metal or fixed charge, and the layer was put at the interface by hand. The potentials have no explicit long-range electrostatics. PET-MAD's energies favour large dipoles more than r²SCAN's do, so it probably exaggerates differences between layers. The slab's free faces can set its gap. The melt's height is fixed by an assumed volume for each oxide, which the added thickness mostly repeats.", "note": "This is one small glass. Its step scatters from glass to glass by 0.6 to 1.2 V, depending on the layer, so only the mean of many is a prediction. A state's shares are as the DFT code divides it among the atoms, and another division would give other shares.", "zero_of_the_shifts": "The blank only adds HfO₂ to HfO₂, which should shift nothing, yet its vacuum step lies 0.26 ± 0.05 V from that of the stack with no layer, for an unknown cause. So the zero of these shifts is unsure by about that much, and those from the blank were mostly more negative than the measured ones.", "threshold_shift_of_all_cells_V": {"mean": -1.017, "standard_error": 0.071, "cells": 128, "mean_from_the_stack_with_no_layer": -0.752}, "r2SCAN": {"vacuum_step_hafnia_less_silica_eV": -0.241, "slab_gap_eV": 3.439, "highest_filled_state_shares": {"O": 0.93, "Si": 0.03, "Hf": 0.0, "Ba": 0.04, "La": 0.0}, "lowest_empty_state_shares": {"O": 0.6, "Si": 0.16, "Hf": 0.02, "Ba": 0.2, "La": 0.02}, "threshold_shift_V": -1.252, "largest_force_left_eV_per_angstrom": 0.09, "dopants": {"Ba": {"effective_coordination_number": 4.6, "oxygen_bond_angstrom": 2.651, "share_of_its_oxygens_on_Si": 0.56, "share_of_its_oxygens_on_Hf": 0.5}, "La": {"effective_coordination_number": 5.87, "oxygen_bond_angstrom": 2.435, "share_of_its_oxygens_on_Si": 0.24, "share_of_its_oxygens_on_Hf": 0.84}}, "Si_O_Si_bridges": 44, "oxygens_on_one_Si": 8, "O_O_bonds": 0}, "HSE06_on_that_structure": {"vacuum_step_hafnia_less_silica_eV": -0.306, "slab_gap_eV": 4.464}, "structure_from_the_learned_potentials": {"cell_angstrom": [10.5, 10.5, 30.0], "elements": "O Si Si O O Si Si O O Si O O Si O O O O O Si O O O O O O O O O Si O O Si O O O Si Si O O O Si O O O Si O O Si O O Si Si Si O Si O O O O Si O O Si Si Si O Si Si O O O O Hf Hf O Hf Hf O O O Hf Hf O O O O O O O O O O Hf O O O Hf Hf Hf O O O O O O Hf O Hf O O O O O O O O O Hf Hf Hf O O O Hf O O O Hf O O Hf Hf Hf O O Hf O O Hf O O Hf O Hf Ba O La O O O La O O La Ba Ba O Ba O O O La", "tags": "100010111110100100110000101010101110111100001000010111000110101000100110121112112212122212122221121221112221121211222221211111121211212222111122111111111111111111", "positions_angstrom": [[10.155, 0.248, 9.95], [2.773, 7.508, 6.303], [5.548, 6.995, 7.107], [3.584, 1.217, 8.048], [2.685, 0.814, 10.503], [3.217, 6.475, 8.813], [10.347, 5.211, 10.831], [4.164, 1.948, 18.641], [4.812, 9.936, 9.752], [2.065, 9.01, 13.937], [8.373, 2.508, 9.348], [2.497, 7.604, 7.902], [2.285, 0.935, 12.08], [8.548, 8.969, 6.145], [0.393, 4.509, 6.881], [9.494, 9.424, 12.072], [6.854, 7.806, 7.619], [10.115, 5.268, 9.244], [4.008, 0.814, 9.547], [3.221, 8.094, 14.513], [9.142, 8.653, 8.715], [6.147, 5.694, 6.345], [2.276, 0.732, 5.915], [8.913, 0.657, 7.682], [1.356, 4.665, 11.145], [10.33, 0.14, 5.538], [3.019, 2.147, 12.791], [8.212, 4.478, 7.589], [9.801, 0.481, 11.505], [4.796, 1.503, 5.765], [9.259, 4.132, 11.402], [2.027, 4.667, 6.835], [2.994, 6.582, 10.424], [8.626, 1.644, 11.781], [5.036, 1.982, 10.049], [0.05, 9.358, 9.135], [5.388, 3.532, 9.805], [2.711, 10.035, 12.836], [6.466, 8.064, 10.686], [0.644, 1.033, 12.234], [6.69, 4.342, 7.046], [7.545, 0.778, 5.421], [4.416, 7.71, 6.15], [2.776, 3.269, 6.425], [6.228, 9.622, 10.636], [5.593, 3.934, 8.188], [2.401, 5.958, 5.867], [9.656, 5.201, 7.697], [9.346, 6.672, 7.086], [5.97, 10.095, 12.18], [8.824, 0.057, 6.15], [0.93, 0.197, 16.493], [0.055, 8.156, 11.747], [0.77, 8.485, 10.312], [1.202, 10.078, 6.243], [2.55, 5.073, 8.323], [4.798, 6.534, 8.467], [10.001, 6.629, 11.579], [4.137, 4.33, 10.444], [6.364, 1.635, 6.178], [6.705, 3.633, 10.887], [6.475, 1.238, 7.761], [8.24, 2.993, 10.872], [3.366, 1.736, 6.532], [7.773, 1.135, 8.744], [0.888, 9.844, 7.833], [2.936, 5.124, 11.243], [8.456, 7.984, 7.411], [6.737, 3.186, 5.933], [0.978, 8.132, 13.068], [7.364, 0.104, 9.91], [1.851, 8.677, 5.649], [4.541, 3.366, 20.509], [4.526, 2.263, 24.153], [2.9, 4.048, 16.867], [7.685, 6.257, 20.306], [6.691, 6.828, 17.276], [2.774, 1.115, 24.577], [9.762, 10.052, 20.855], [8.163, 6.842, 15.958], [2.772, 10.18, 23.049], [6.278, 10.179, 23.048], [6.293, 7.469, 20.97], [4.525, 3.516, 22.571], [6.099, 2.091, 20.499], [6.277, 8.806, 24.518], [9.776, 8.805, 24.529], [8.036, 8.768, 22.566], [0.968, 2.112, 19.081], [2.773, 6.367, 24.578], [4.594, 2.83, 15.218], [4.525, 0.791, 22.762], [9.773, 4.925, 23.054], [8.025, 6.044, 22.758], [6.276, 1.114, 24.576], [2.727, 9.967, 20.826], [8.059, 9.15, 20.356], [4.525, 7.514, 24.15], [3.065, 5.934, 19.044], [1.017, 8.768, 22.566], [8.028, 3.518, 22.569], [7.544, 7.886, 18.824], [6.2, 10.01, 20.808], [6.374, 4.687, 20.97], [1.024, 0.795, 22.76], [2.772, 4.927, 23.056], [4.524, 6.041, 22.763], [1.179, 3.579, 20.488], [2.988, 7.274, 20.564], [6.277, 3.556, 24.524], [2.832, 4.751, 20.902], [8.027, 0.794, 22.758], [7.652, 1.149, 15.229], [9.3, 7.422, 20.585], [1.024, 3.516, 22.574], [2.771, 8.807, 24.518], [6.275, 6.366, 24.576], [8.027, 2.261, 24.151], [6.275, 4.928, 23.053], [4.9, 3.5, 17.057], [4.526, 8.766, 22.566], [4.382, 9.878, 18.85], [9.347, 2.925, 17.431], [4.628, 8.418, 20.405], [7.808, 0.192, 18.758], [9.801, 4.449, 20.884], [4.56, 4.519, 18.899], [8.027, 7.514, 24.149], [7.704, 5.19, 18.664], [9.771, 3.554, 24.527], [8.338, 1.282, 17.024], [2.619, 0.831, 19.365], [1.022, 7.515, 24.15], [1.244, 4.768, 18.855], [9.772, 6.362, 24.578], [9.775, 10.176, 23.051], [9.775, 1.11, 24.579], [1.023, 6.042, 22.762], [5.87, 0.746, 19.083], [2.824, 2.244, 20.823], [1.766, 10.18, 17.814], [0.938, 3.463, 17.263], [2.775, 3.556, 24.529], [1.024, 2.261, 24.156], [5.791, 1.76, 13.299], [5.91, 5.091, 16.476], [3.62, 8.526, 16.868], [5.875, 8.338, 16.235], [1.378, 9.766, 15.2], [9.846, 10.446, 16.66], [8.105, 3.183, 19.925], [6.55, 2.209, 17.7], [1.374, 1.721, 16.207], [2.59, 3.751, 14.477], [8.049, 9.039, 14.805], [4.79, 7.588, 12.445], [3.362, 5.304, 12.756], [8.504, 4.523, 15.42], [2.062, 7.288, 18.006], [4.734, 7.181, 18.594], [0.518, 4.303, 15.534], [0.886, 8.314, 20.179]]}, "structure_after_r2SCAN": {"cell_angstrom": [10.5, 10.5, 30.0], "elements": "O Si Si O O Si Si O O Si O O Si O O O O O Si O O O O O O O O O Si O O Si O O O Si Si O O O Si O O O Si O O Si O O Si Si Si O Si O O O O Si O O Si Si Si O Si Si O O O O Hf Hf O Hf Hf O O O Hf Hf O O O O O O O O O O Hf O O O Hf Hf Hf O O O O O O Hf O Hf O O O O O O O O O Hf Hf Hf O O O Hf O O O Hf O O Hf Hf Hf O O Hf O O Hf O O Hf O Hf Ba O La O O O La O O La Ba Ba O Ba O O O La", "tags": "100010111110100100110000101010101110111100001000010111000110101000100110121112112212122212122221121221112221121211222221211111121211212222111122111111111111111111", "positions_angstrom": [[10.147, 0.279, 9.883], [2.773, 7.508, 6.303], [5.548, 6.995, 7.107], [3.584, 1.217, 8.048], [2.598, 0.878, 10.395], [3.217, 6.475, 8.813], [10.359, 5.254, 10.835], [4.086, 2.632, 18.283], [4.812, 10.012, 9.863], [1.945, 9.163, 13.827], [8.371, 2.524, 9.318], [2.497, 7.604, 7.902], [2.202, 0.982, 11.966], [8.548, 8.969, 6.145], [0.393, 4.509, 6.881], [9.386, 9.481, 11.962], [6.854, 7.806, 7.619], [10.115, 5.268, 9.244], [3.991, 0.856, 9.561], [3.048, 8.23, 14.46], [9.142, 8.653, 8.715], [6.147, 5.694, 6.345], [2.276, 0.732, 5.915], [8.913, 0.657, 7.682], [1.386, 4.79, 11.221], [10.33, 0.14, 5.538], [2.926, 2.204, 12.66], [8.212, 4.478, 7.589], [9.743, 0.525, 11.416], [4.796, 1.503, 5.765], [9.278, 4.151, 11.385], [2.027, 4.667, 6.835], [2.952, 6.682, 10.382], [8.588, 1.681, 11.723], [4.979, 2.061, 10.07], [0.05, 9.358, 9.135], [5.368, 3.598, 9.804], [2.626, 10.068, 12.662], [6.403, 8.095, 10.881], [0.567, 1.08, 12.163], [6.69, 4.342, 7.046], [7.545, 0.778, 5.421], [4.416, 7.71, 6.15], [2.776, 3.269, 6.425], [6.206, 9.655, 10.756], [5.593, 3.934, 8.188], [2.401, 5.958, 5.867], [9.656, 5.201, 7.697], [9.346, 6.672, 7.086], [6.102, 10.224, 12.286], [8.824, 0.057, 6.15], [0.802, 0.699, 16.186], [-0.043, 8.205, 11.732], [0.745, 8.507, 10.331], [1.202, 10.078, 6.243], [2.55, 5.073, 8.323], [4.798, 6.534, 8.467], [9.941, 6.663, 11.57], [4.146, 4.433, 10.443], [6.364, 1.635, 6.178], [6.715, 3.692, 10.846], [6.475, 1.238, 7.761], [8.242, 3.035, 10.832], [3.366, 1.736, 6.532], [7.773, 1.135, 8.744], [0.888, 9.844, 7.833], [2.988, 5.296, 11.245], [8.456, 7.984, 7.411], [6.737, 3.186, 5.933], [0.783, 8.264, 13.108], [7.348, 0.1, 9.91], [1.851, 8.677, 5.649], [4.459, 4.106, 20.12], [4.421, 3.016, 23.757], [2.759, 4.428, 16.468], [7.609, 6.945, 19.854], [6.563, 7.407, 16.854], [2.67, 1.868, 24.181], [9.617, 10.78, 20.452], [7.969, 7.38, 15.47], [2.668, 10.933, 22.654], [6.174, 10.932, 22.652], [6.259, 8.212, 20.546], [4.421, 4.269, 22.175], [6.003, 2.813, 20.125], [6.173, 9.559, 24.122], [9.671, 9.558, 24.133], [7.932, 9.521, 22.17], [0.841, 2.79, 18.753], [2.669, 7.12, 24.182], [4.513, 3.22, 14.94], [4.421, 1.544, 22.366], [9.668, 5.678, 22.658], [7.92, 6.797, 22.362], [6.172, 1.867, 24.18], [2.624, 10.714, 20.462], [7.942, 9.82, 19.962], [4.42, 8.266, 23.754], [2.965, 6.662, 18.723], [0.913, 9.52, 22.17], [7.923, 4.271, 22.173], [7.445, 8.524, 18.364], [6.094, 10.732, 20.432], [6.261, 5.423, 20.547], [0.92, 1.548, 22.365], [2.668, 5.68, 22.66], [4.42, 6.794, 22.367], [1.081, 4.306, 20.107], [2.903, 8.017, 20.22], [6.172, 4.308, 24.128], [2.725, 5.489, 20.521], [7.923, 1.547, 22.362], [7.564, 1.759, 14.894], [9.202, 8.134, 20.164], [0.92, 4.269, 22.178], [2.667, 9.56, 24.122], [6.171, 7.119, 24.181], [7.923, 3.014, 23.756], [6.171, 5.681, 22.657], [4.784, 4.096, 16.674], [4.422, 9.519, 22.17], [4.287, 10.574, 18.502], [9.229, 3.514, 17.109], [4.553, 9.135, 20.061], [7.683, 0.822, 18.381], [9.687, 5.189, 20.459], [4.399, 5.204, 18.468], [7.922, 8.266, 23.753], [7.557, 5.844, 18.205], [9.666, 4.306, 24.132], [8.244, 1.872, 16.68], [2.524, 1.559, 19.016], [0.917, 8.268, 23.755], [1.185, 5.422, 18.432], [9.668, 7.115, 24.183], [9.671, 10.928, 22.656], [9.671, 1.863, 24.183], [0.918, 6.795, 22.367], [5.768, 1.446, 18.73], [2.734, 2.988, 20.436], [1.598, 10.814, 17.572], [0.803, 4.055, 16.929], [2.671, 4.309, 24.133], [0.92, 3.014, 23.76], [5.622, 2.04, 13.081], [5.723, 5.712, 15.981], [3.515, 9.218, 16.598], [5.695, 8.855, 15.729], [1.376, 10.154, 15.016], [9.712, 10.963, 16.288], [8.011, 3.861, 19.548], [6.469, 2.858, 17.321], [1.194, 2.224, 15.837], [2.384, 3.926, 14.197], [8.023, 9.653, 14.437], [5.162, 7.598, 13.131], [3.465, 5.499, 12.732], [8.386, 5.035, 15.016], [1.927, 7.982, 17.699], [4.635, 7.86, 18.221], [0.364, 4.806, 15.178], [0.792, 9.076, 19.787]]}, "run_times": ["melt and quench of 2 cells with the learned potential PET-MAD, 64 runs (162 atoms): 1,986 to 5,332 s each on 4 vCPUs (AMD EPYC, Intel Xeon).", "r²SCAN relaxation, 128 runs (162 atoms): 138 to 1,000 s each on 16 vCPUs (AMD EPYC, Intel Xeon).", "HSE06 single point, 4 runs (162 atoms): 457 to 751 s each on 16 vCPUs (AMD EPYC)."]}